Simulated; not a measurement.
{"material": "amorphous BeO on GaN", "family": "amorphous insulators on GaN and silicon carbide", "design": {"channel": "GaN", "host": "Be", "guest": null, "share": 0.4, "nitrogen": 0}, "what": "one periodic stack of amorphous BeO and GaN(0001), with two interfaces", "formula": "Be80Ga120H18N120O89", "method": "Quenched from the melt with the learned potential PET-MAD, and partly relaxed in r²SCAN with the channel's inner planes held. The barriers use this stack's line-up, HSE06 edges for the channel, and dielectric-dependent PBE0 edges for the vibrating glass. The channel is two mirrored halves, whose backs are capped with hydrogen and face each other across a gap.", "check_against_measurements": {"summary": "Barriers for holes were compared with 18 photoemission values from three groups, mostly of simple oxides on GaN. A change of insulator within one group's values was 0.63 eV off, against 1.03 eV for predicting no change, but among the metal oxides alone it was hardly better than predicting no change. Barriers for electrons failed the same check (1.6 eV off, no better than no change), and oxynitrides, the interface's own dipole and the other properties are unchecked.", "properties": {"barrier for holes": {"bar": "missed, with an error in a change of 0.63 eV, where 0.5 was allowed and predicting no change gives 1.03", "least_change_taken_as_resolved": "0.65 eV"}}, "failed": {"barrier for electrons": "an error in a change of 1.63 eV, against a bar of 0.50 and 1.60 for predicting no change"}}, "known_limit": "Against 12 measured cases on GaN and SiC, ten of this method's conduction edges were within about 0.8 eV, as often high as low. MgO's was about 3 eV too low, and that of an oxide of Al and Ti 1.5 eV too high. So a change in the barrier for electrons between insulators was no better than predicting none.", "caveats": ["By our own rule, a cell is partly crystallised if its cations' strongest Bragg peak is over half a perfect crystal's. Glassy ones have 0.15 to 0.4 of it, and some lie between.", "The hybrid's gaps of these glasses can miss those of real films by about 2 eV either way. Silica's is 9.9 eV against a measured 8.9 (Afanas'ev and Stesmans, 2000), and MgO's barriers on GaN are 2.3 eV for holes and 0.1 for electrons, against a measured 1.2 and 2.8 (Supardan and colleagues, 2019)."], "quench_ps": 14.4, "partly_crystallised": false, "strongest_bragg_peak_of_the_cations": 0.189, "barriers_ev": {"electrons": 3.576, "holes": 1.604}, "r2scan_gap_at_one_k_point_ev": 2.115, "largest_force_left_ev_angstrom": 0.074, "structure_from_learned_potential": {"lattice_angstrom": [[9.567, 5.524, 0.0], [-9.567, 5.524, 0.0], [0.0, 0.0, 44.812]], "sites_fractional": [["Ga", 0.9994, 0.4978, 0.6241], ["Ga", 0.167, 0.8333, 0.6218], ["Ga", 0.9943, 0.9908, 0.6275], ["Ga", 0.1706, 0.3311, 0.6251], ["Ga", 0.3303, 0.6677, 0.6264], ["Ga", 0.3266, 0.1572, 0.6265], ["Ga", 0.5005, 0.4927, 0.6283], ["Ga", 0.6502, 0.8158, 0.6274], ["Ga", 0.5059, 0.0047, 0.6315], ["Ga", 0.669, 0.3311, 0.6259], ["Ga", 0.832, 0.6602, 0.6218], ["Ga", 0.8419, 0.1677, 0.6258], ["N", 0.166, 0.6653, 0.61], ["N", 0.3397, 0.9991, 0.6125], ["N", 0.1605, 0.158, 0.6116], ["N", 0.3377, 0.5018, 0.6133], ["N", 0.4968, 0.8369, 0.6131], ["N", 0.4957, 0.3253, 0.6126], ["N", 0.6625, 0.6589, 0.6117], ["N", 0.8249, 0.9885, 0.614], ["N", 0.671, 0.1642, 0.6133], ["N", 0.8316, 0.4931, 0.6097], ["N", 0.999, 0.8317, 0.6097], ["N", 0.0062, 0.3349, 0.6108], ["Ga", 0.1668, 0.6661, 0.5672], ["Ga", 0.336, 0.001, 0.5685], ["Ga", 0.1657, 0.1649, 0.5683], ["Ga", 0.3345, 0.5007, 0.5689], ["Ga", 0.4996, 0.8351, 0.5691], ["Ga", 0.4995, 0.3326, 0.5688], ["Ga", 0.6652, 0.6657, 0.568], ["Ga", 0.8322, 0.9978, 0.5692], ["Ga", 0.6667, 0.1657, 0.5691], ["Ga", 0.833, 0.4984, 0.567], ["Ga", 0.0, 0.8342, 0.567], ["Ga", 0.0009, 0.3336, 0.5677], ["N", 0.0, 0.5, 0.5539], ["N", 0.1667, 0.8333, 0.5539], ["N", 0.0, 0.0, 0.5539], ["N", 0.1667, 0.3333, 0.5539], ["N", 0.3333, 0.6667, 0.5539], ["N", 0.3333, 0.1667, 0.5539], ["N", 0.5, 0.5, 0.5539], ["N", 0.6667, 0.8333, 0.5539], ["N", 0.5, 0.0, 0.5539], ["N", 0.6667, 0.3333, 0.5539], ["N", 0.8333, 0.6667, 0.5539], ["N", 0.8333, 0.1667, 0.5539], ["Ga", 0.0, 0.5, 0.5102], ["Ga", 0.1667, 0.8333, 0.5102], ["Ga", 0.0, 0.0, 0.5102], ["Ga", 0.1667, 0.3333, 0.5102], ["Ga", 0.3333, 0.6667, 0.5102], ["Ga", 0.3333, 0.1667, 0.5102], ["Ga", 0.5, 0.5, 0.5102], ["Ga", 0.6667, 0.8333, 0.5102], ["Ga", 0.5, 0.0, 0.5102], ["Ga", 0.6667, 0.3333, 0.5102], ["Ga", 0.8333, 0.6667, 0.5102], ["Ga", 0.8333, 0.1667, 0.5102], ["N", 0.1667, 0.6667, 0.4959], ["N", 0.3333, 1.0, 0.4959], ["N", 0.1667, 0.1667, 0.4959], ["N", 0.3333, 0.5, 0.4959], ["N", 0.5, 0.8333, 0.4959], ["N", 0.5, 0.3333, 0.4959], ["N", 0.6667, 0.6667, 0.4959], ["N", 0.8333, 1.0, 0.4959], ["N", 0.6667, 0.1667, 0.4959], ["N", 0.8333, 0.5, 0.4959], ["N", 0.0, 0.8333, 0.4959], ["N", 1.0, 0.3333, 0.4959], ["Ga", 0.1667, 0.6667, 0.4522], ["Ga", 0.3333, 1.0, 0.4522], ["Ga", 0.1667, 0.1667, 0.4522], ["Ga", 0.3333, 0.5, 0.4522], ["Ga", 0.5, 0.8333, 0.4522], ["Ga", 0.5, 0.3333, 0.4522], ["Ga", 0.6667, 0.6667, 0.4522], ["Ga", 0.8333, 1.0, 0.4522], ["Ga", 0.6667, 0.1667, 0.4522], ["Ga", 0.8333, 0.5, 0.4522], ["Ga", 0.0, 0.8333, 0.4522], ["Ga", 1.0, 0.3333, 0.4522], ["N", 0.0, 0.5, 0.438], ["N", 0.1667, 0.8333, 0.438], ["N", 0.0, 0.0, 0.438], ["N", 0.1667, 0.3333, 0.438], ["N", 0.3333, 0.6667, 0.438], ["N", 0.3333, 0.1667, 0.438], ["N", 0.5, 0.5, 0.438], ["N", 0.6667, 0.8333, 0.438], ["N", 0.5, 0.0, 0.438], ["N", 0.6667, 0.3333, 0.438], ["N", 0.8333, 0.6667, 0.438], ["N", 0.8333, 0.1667, 0.438], ["Ga", 0.0, 0.5, 0.3943], ["Ga", 0.1667, 0.8333, 0.3943], ["Ga", 0.0, 0.0, 0.3943], ["Ga", 0.1667, 0.3333, 0.3943], ["Ga", 0.3333, 0.6667, 0.3943], ["Ga", 0.3333, 0.1667, 0.3943], ["Ga", 0.5, 0.5, 0.3943], ["Ga", 0.6667, 0.8333, 0.3943], ["Ga", 0.5, 0.0, 0.3943], ["Ga", 0.6667, 0.3333, 0.3943], ["Ga", 0.8333, 0.6667, 0.3943], ["Ga", 0.8333, 0.1667, 0.3943], ["N", 0.1667, 0.6667, 0.38], ["N", 0.3333, 1.0, 0.38], ["N", 0.1667, 0.1667, 0.38], ["N", 0.3333, 0.5, 0.38], ["N", 0.5, 0.8333, 0.38], ["N", 0.5, 0.3333, 0.38], ["N", 0.6667, 0.6667, 0.38], ["N", 0.8333, 1.0, 0.38], ["N", 0.6667, 0.1667, 0.38], ["N", 0.8333, 0.5, 0.38], ["N", 0.0, 0.8333, 0.38], ["N", 1.0, 0.3333, 0.38], ["H", 0.3333, 1.0, 0.3572], ["H", 0.1667, 0.1667, 0.3572], ["H", 0.3333, 0.5, 0.3572], ["H", 0.5, 0.8333, 0.3572], ["H", 0.6667, 0.6667, 0.3572], ["H", 0.6667, 0.1667, 0.3572], ["H", 0.8333, 0.5, 0.3572], ["H", 0.0, 0.8333, 0.3572], ["H", 1.0, 0.3333, 0.3572], ["Ga", 0.0083, 0.4985, 0.9985], ["Ga", 0.1588, 0.8272, 0.9974], ["Ga", 0.0014, 0.0063, 0.9976], ["Ga", 0.1676, 0.334, 0.0021], ["Ga", 0.3345, 0.6722, 0.0001], ["Ga", 0.3308, 0.166, 0.9996], ["Ga", 0.4968, 0.5034, 0.9992], ["Ga", 0.6659, 0.8315, 0.0019], ["Ga", 0.5003, 0.9992, 0.0014], ["Ga", 0.6689, 0.3406, 0.0059], ["Ga", 0.8202, 0.6578, 0.9964], ["Ga", 0.8316, 0.1695, 0.0016], ["N", 0.1672, 0.6679, 0.0142], ["N", 0.3288, 0.9965, 0.0126], ["N", 0.1654, 0.165, 0.0153], ["N", 0.3323, 0.504, 0.0149], ["N", 0.5013, 0.8352, 0.0159], ["N", 0.4993, 0.336, 0.0134], ["N", 0.6645, 0.6637, 0.0155], ["N", 0.8336, 0.0014, 0.0137], ["N", 0.6646, 0.1707, 0.0149], ["N", 0.8413, 0.5026, 0.0133], ["N", 0.9916, 0.8317, 0.0108], ["N", 0.9985, 0.3321, 0.0151], ["Ga", 0.1673, 0.6673, 0.0576], ["Ga", 0.3318, 0.9988, 0.0571], ["Ga", 0.1658, 0.1658, 0.0581], ["Ga", 0.3337, 0.5013, 0.058], ["Ga", 0.5, 0.8328, 0.0586], ["Ga", 0.4984, 0.3339, 0.0583], ["Ga", 0.6668, 0.6659, 0.0581], ["Ga", 0.8341, 0.9997, 0.0577], ["Ga", 0.6664, 0.1661, 0.059], ["Ga", 0.8367, 0.5026, 0.0579], ["Ga", 0.9986, 0.8333, 0.0561], ["Ga", 0.0002, 0.3339, 0.0583], ["N", 0.0, 0.5, 0.0722], ["N", 0.1667, 0.8333, 0.0722], ["N", 0.0, 0.0, 0.0722], ["N", 0.1667, 0.3333, 0.0722], ["N", 0.3333, 0.6667, 0.0722], ["N", 0.3333, 0.1667, 0.0722], ["N", 0.5, 0.5, 0.0722], ["N", 0.6667, 0.8333, 0.0722], ["N", 0.5, 0.0, 0.0722], ["N", 0.6667, 0.3333, 0.0722], ["N", 0.8333, 0.6667, 0.0722], ["N", 0.8333, 0.1667, 0.0722], ["Ga", 0.0, 0.5, 0.1159], ["Ga", 0.1667, 0.8333, 0.1159], ["Ga", 0.0, 0.0, 0.1159], ["Ga", 0.1667, 0.3333, 0.1159], ["Ga", 0.3333, 0.6667, 0.1159], ["Ga", 0.3333, 0.1667, 0.1159], ["Ga", 0.5, 0.5, 0.1159], ["Ga", 0.6667, 0.8333, 0.1159], ["Ga", 0.5, 0.0, 0.1159], ["Ga", 0.6667, 0.3333, 0.1159], ["Ga", 0.8333, 0.6667, 0.1159], ["Ga", 0.8333, 0.1667, 0.1159], ["N", 0.1667, 0.6667, 0.1302], ["N", 0.3333, 1.0, 0.1302], ["N", 0.1667, 0.1667, 0.1302], ["N", 0.3333, 0.5, 0.1302], ["N", 0.5, 0.8333, 0.1302], ["N", 0.5, 0.3333, 0.1302], ["N", 0.6667, 0.6667, 0.1302], ["N", 0.8333, 1.0, 0.1302], ["N", 0.6667, 0.1667, 0.1302], ["N", 0.8333, 0.5, 0.1302], ["N", 0.0, 0.8333, 0.1302], ["N", 1.0, 0.3333, 0.1302], ["Ga", 0.1667, 0.6667, 0.1739], ["Ga", 0.3333, 1.0, 0.1739], ["Ga", 0.1667, 0.1667, 0.1739], ["Ga", 0.3333, 0.5, 0.1739], ["Ga", 0.5, 0.8333, 0.1739], ["Ga", 0.5, 0.3333, 0.1739], ["Ga", 0.6667, 0.6667, 0.1739], ["Ga", 0.8333, 1.0, 0.1739], ["Ga", 0.6667, 0.1667, 0.1739], ["Ga", 0.8333, 0.5, 0.1739], ["Ga", 0.0, 0.8333, 0.1739], ["Ga", 1.0, 0.3333, 0.1739], ["N", 0.0, 0.5, 0.1882], ["N", 0.1667, 0.8333, 0.1882], ["N", 0.0, 0.0, 0.1882], ["N", 0.1667, 0.3333, 0.1882], ["N", 0.3333, 0.6667, 0.1882], ["N", 0.3333, 0.1667, 0.1882], ["N", 0.5, 0.5, 0.1882], ["N", 0.6667, 0.8333, 0.1882], ["N", 0.5, 0.0, 0.1882], ["N", 0.6667, 0.3333, 0.1882], ["N", 0.8333, 0.6667, 0.1882], ["N", 0.8333, 0.1667, 0.1882], ["Ga", 0.0, 0.5, 0.2318], ["Ga", 0.1667, 0.8333, 0.2318], ["Ga", 0.0, 0.0, 0.2318], ["Ga", 0.1667, 0.3333, 0.2318], ["Ga", 0.3333, 0.6667, 0.2318], ["Ga", 0.3333, 0.1667, 0.2318], ["Ga", 0.5, 0.5, 0.2318], ["Ga", 0.6667, 0.8333, 0.2318], ["Ga", 0.5, 0.0, 0.2318], ["Ga", 0.6667, 0.3333, 0.2318], ["Ga", 0.8333, 0.6667, 0.2318], ["Ga", 0.8333, 0.1667, 0.2318], ["N", 0.1667, 0.6667, 0.2461], ["N", 0.3333, 1.0, 0.2461], ["N", 0.1667, 0.1667, 0.2461], ["N", 0.3333, 0.5, 0.2461], ["N", 0.5, 0.8333, 0.2461], ["N", 0.5, 0.3333, 0.2461], ["N", 0.6667, 0.6667, 0.2461], ["N", 0.8333, 1.0, 0.2461], ["N", 0.6667, 0.1667, 0.2461], ["N", 0.8333, 0.5, 0.2461], ["N", 0.0, 0.8333, 0.2461], ["N", 1.0, 0.3333, 0.2461], ["H", 0.3333, 1.0, 0.2689], ["H", 0.1667, 0.1667, 0.2689], ["H", 0.3333, 0.5, 0.2689], ["H", 0.5, 0.8333, 0.2689], ["H", 0.6667, 0.6667, 0.2689], ["H", 0.6667, 0.1667, 0.2689], ["H", 0.8333, 0.5, 0.2689], ["H", 0.0, 0.8333, 0.2689], ["H", 1.0, 0.3333, 0.2689], ["Be", 0.295, 0.5683, 0.793], ["Be", 0.2877, 0.2605, 0.6811], ["O", 0.498, 0.324, 0.8584], ["Be", 0.2515, 0.8206, 0.8974], ["O", 0.1215, 0.1378, 0.7608], ["O", 0.8561, 0.7385, 0.8034], ["Be", 0.7477, 0.5742, 0.8109], ["Be", 0.5063, 0.9595, 0.7041], ["O", 0.1288, 0.7804, 0.9579], ["Be", 0.5964, 0.0952, 0.7582], ["Be", 0.244, 0.0595, 0.893], ["O", 0.996, 0.0259, 0.8918], ["O", 0.9342, 0.886, 0.7272], ["O", 0.2908, 0.6837, 0.667], ["O", 0.4513, 0.4127, 0.7579], ["O", 0.5553, 0.5969, 0.8585], ["O", 0.973, 0.2444, 0.7808], ["Be", 0.8031, 0.1206, 0.6907], ["O", 0.1267, 0.5144, 0.7856], ["Be", 0.1476, 0.8183, 0.7853], ["O", 0.0211, 0.1453, 0.708], ["Be", 0.746, 0.2, 0.8857], ["Be", 0.0521, 0.022, 0.8619], ["O", 0.5479, 0.9899, 0.7876], ["Be", 0.0768, 0.4316, 0.7544], ["Be", 0.9068, 0.5743, 0.6786], ["Be", 0.1498, 0.2228, 0.729], ["Be", 0.6677, 0.0999, 0.9439], ["Be", 0.5837, 0.4824, 0.8451], ["Be", 0.1316, 0.2822, 0.7743], ["Be", 0.2156, 0.328, 0.8946], ["Be", 0.2328, 0.5719, 0.8994], ["Be", 0.3877, 0.5388, 0.8593], ["Be", 0.8256, 0.6598, 0.9312], ["O", 0.0987, 0.71, 0.812], ["O", 0.7356, 0.8607, 0.8709], ["Be", 0.8337, 1.0, 0.8893], ["Be", 0.0313, 0.5636, 0.7996], ["O", 0.8576, 0.9631, 0.7754], ["O", 0.3978, 0.6974, 0.767], ["Be", 0.7859, 0.9081, 0.8383], ["Be", 0.0148, 0.6069, 0.8941], ["O", 0.4873, 0.0173, 0.7332], ["O", 0.3569, 0.1323, 0.7573], ["O", 0.5031, 0.455, 0.6699], ["Be", 0.7374, 0.3466, 0.7894], ["O", 0.9942, 0.5751, 0.8615], ["O", 0.7204, 0.2457, 0.7622], ["Be", 0.8545, 0.4555, 0.8467], ["O", 0.3766, 0.619, 0.8264], ["O", 0.7401, 0.4991, 0.7794], ["O", 0.3188, 0.2192, 0.8106], ["O", 0.6479, 0.7945, 0.9618], ["Be", 0.8496, 0.6637, 0.772], ["Be", 0.6033, 0.5207, 0.7711], ["O", 0.0029, 0.7174, 0.7586], ["Be", 0.6242, 0.2146, 0.6925], ["O", 0.1885, 0.309, 0.6656], ["Be", 0.758, 0.8062, 0.7868], ["Be", 0.775, 0.7576, 0.7295], ["Be", 0.5126, 0.0977, 0.807], ["O", 0.055, 0.4992, 0.9584], ["O", 0.944, 0.6321, 0.9201], ["O", 0.1481, 0.8283, 0.6643], ["O", 0.5315, 0.3759, 0.9216], ["O", 0.906, 0.2006, 0.6644], ["O", 0.1779, 0.3766, 0.7433], ["O", 0.3786, 0.7102, 0.9588], ["O", 0.1619, 0.4192, 0.9096], ["Be", 0.9864, 0.8854, 0.8117], ["Be", 0.1167, 0.6982, 0.845], ["O", 0.9886, 0.9434, 0.6683], ["O", 0.0137, 0.5402, 0.6644], ["Be", 0.0429, 0.2317, 0.6796], ["Be", 0.425, 0.8583, 0.9437], ["Be", 0.1239, 0.418, 0.9431], ["Be", 0.4832, 0.0553, 0.9095], ["Be", 0.8862, 0.1779, 0.8462], ["Be", 0.2252, 0.982, 0.6842], ["O", 0.5463, 0.7196, 0.6636], ["Be", 0.6151, 0.9347, 0.8164], ["O", 0.303, 0.2814, 0.7152], ["Be", 0.9749, 0.0032, 0.7529], ["O", 0.8041, 0.9686, 0.9246], ["O", 0.2953, 0.1306, 0.6677], ["O", 0.3088, 0.1821, 0.9603], ["O", 0.1624, 0.9013, 0.9038], ["O", 0.7337, 0.5004, 0.8403], ["Be", 0.595, 0.5202, 0.9382], ["O", 0.7422, 0.5716, 0.9601], ["O", 0.3992, 0.8962, 0.9128], ["Be", 0.3835, 0.2427, 0.9295], ["O", 0.2785, 0.3649, 0.8594], ["Be", 0.9889, 0.3535, 0.8055], ["O", 0.4081, 0.139, 0.9023], ["Be", 0.3832, 0.9152, 0.8434], ["O", 0.715, 0.6889, 0.7599], ["Be", 0.2361, 0.1106, 0.7783], ["O", 0.8947, 0.4262, 0.8102], ["O", 0.1399, 0.9582, 0.7983], ["O", 0.0173, 0.0747, 0.9562], ["O", 0.5498, 0.5181, 0.8078], ["O", 0.8406, 0.1404, 0.8784], ["Be", 0.7486, 0.811, 0.9353], ["Be", 0.4399, 0.6944, 0.7346], ["Be", 0.1839, 0.3533, 0.8311], ["O", 0.24, 0.2252, 0.9134], ["Be", 0.9859, 0.8014, 0.671], ["O", 0.96, 0.4478, 0.738], ["Be", 0.5393, 0.6514, 0.8228], ["O", 0.7723, 0.9678, 0.6929], ["O", 0.4798, 0.5275, 0.959], ["Be", 0.078, 0.6341, 0.941], ["Be", 0.9261, 0.985, 0.6973], ["Be", 0.5125, 0.2973, 0.8925], ["Be", 0.2617, 0.059, 0.8241], ["Be", 0.5413, 0.5918, 0.6892], ["O", 0.2609, 0.7923, 0.8603], ["O", 0.2006, 0.9351, 0.717], ["Be", 0.3424, 0.4281, 0.7318], ["O", 0.4088, 0.5701, 0.712], ["O", 0.6445, 0.1405, 0.913], ["O", 0.7461, 0.3098, 0.8642], ["Be", 0.8143, 0.3027, 0.735], ["Be", 0.1838, 0.2075, 0.9478], ["O", 0.2175, 0.09, 0.858], ["O", 0.5287, 0.0393, 0.6732], ["Be", 0.0562, 0.8154, 0.9297], ["O", 0.6813, 0.3466, 0.6668], ["O", 0.5006, 0.8156, 0.7094], ["O", 0.5298, 0.9971, 0.9611], ["O", 0.6794, 0.7033, 0.7038], ["Be", 0.3287, 0.9881, 0.743], ["O", 0.1695, 0.3335, 0.9617], ["O", 0.3816, 0.0275, 0.8262], ["Be", 0.5735, 0.3738, 0.6834], ["O", 0.7513, 0.2067, 0.7075], ["O", 0.2805, 0.8622, 0.7671], ["O", 0.1622, 0.6556, 0.9093], ["Be", 0.4976, 0.6735, 0.9553], ["O", 0.0294, 0.3047, 0.8353], ["Be", 0.3323, 0.2526, 0.8472], ["O", 0.9518, 0.9596, 0.8355], ["Be", 0.424, 0.2613, 0.7351], ["Be", 0.8818, 0.0839, 0.9474], ["O", 0.6153, 0.2509, 0.8116], ["O", 0.254, 0.3925, 0.7982], ["O", 0.5421, 0.2842, 0.7111], ["O", 0.9796, 0.6702, 0.7067], ["Be", 0.1507, 0.6815, 0.6713], ["O", 0.3616, 0.6329, 0.8806], ["O", 0.6583, 0.8052, 0.8128], ["Be", 0.9822, 0.5963, 0.7356], ["Be", 0.6333, 0.3144, 0.843], ["Be", 0.6469, 0.8209, 0.693], ["O", 0.8559, 0.6623, 0.6619], ["Be", 0.6581, 0.7105, 0.882], ["Be", 0.0464, 0.8199, 0.7272], ["Be", 0.3872, 0.7338, 0.8533], ["O", 0.7866, 0.0594, 0.8225], ["O", 0.9174, 0.8263, 0.9378], ["O", 0.8134, 0.1616, 0.9603], ["Be", 0.391, 0.3739, 0.7933], ["O", 0.5021, 0.8851, 0.8421], ["Be", 0.8699, 0.092, 0.792], ["Be", 0.414, 0.6941, 0.6851], ["O", 0.6821, 0.6674, 0.9148], ["Be", 0.9619, 0.9731, 0.9241], ["Be", 0.4087, 0.8486, 0.7722]]}, "structure_after_r2scan": {"lattice_angstrom": [[9.567, 5.524, 0.0], [-9.567, 5.524, 0.0], [0.0, 0.0, 44.812]], "sites_fractional": [["Ga", 0.9996, 0.499, 0.6244], ["Ga", 0.1676, 0.8348, 0.622], ["Ga", 0.9947, 0.993, 0.6273], ["Ga", 0.171, 0.3318, 0.6252], ["Ga", 0.3309, 0.6688, 0.6266], ["Ga", 0.3271, 0.1583, 0.6266], ["Ga", 0.502, 0.4947, 0.6283], ["Ga", 0.6508, 0.8176, 0.6275], ["Ga", 0.5059, 0.005, 0.6314], ["Ga", 0.6683, 0.3312, 0.6259], ["Ga", 0.8326, 0.6613, 0.6222], ["Ga", 0.8419, 0.1692, 0.626], ["N", 0.1664, 0.6666, 0.6102], ["N", 0.3398, 0.0002, 0.6125], ["N", 0.1614, 0.1594, 0.6115], ["N", 0.3384, 0.503, 0.6134], ["N", 0.4969, 0.837, 0.613], ["N", 0.4959, 0.3265, 0.6126], ["N", 0.6637, 0.6608, 0.6118], ["N", 0.8251, 0.9902, 0.6141], ["N", 0.671, 0.1648, 0.6132], ["N", 0.8317, 0.4941, 0.6099], ["N", 0.9996, 0.8332, 0.6099], ["N", 0.0067, 0.3363, 0.6109], ["Ga", 0.1668, 0.6662, 0.5674], ["Ga", 0.3361, 0.0012, 0.5686], ["Ga", 0.1657, 0.1651, 0.5683], ["Ga", 0.3346, 0.5008, 0.569], ["Ga", 0.4996, 0.8351, 0.5692], ["Ga", 0.4993, 0.3326, 0.5689], ["Ga", 0.6653, 0.6659, 0.5682], ["Ga", 0.832, 0.998, 0.5694], ["Ga", 0.6667, 0.1657, 0.5692], ["Ga", 0.833, 0.4986, 0.5673], ["Ga", 0.0, 0.8342, 0.5672], ["Ga", 0.001, 0.3338, 0.5679], ["N", 0.0, 0.5, 0.5539], ["N", 0.1667, 0.8333, 0.5539], ["N", 0.0, 0.0, 0.5539], ["N", 0.1667, 0.3333, 0.5539], ["N", 0.3333, 0.6667, 0.5539], ["N", 0.3333, 0.1667, 0.5539], ["N", 0.5, 0.5, 0.5539], ["N", 0.6667, 0.8333, 0.5539], ["N", 0.5, 0.0, 0.5539], ["N", 0.6667, 0.3333, 0.5539], ["N", 0.8333, 0.6667, 0.5539], ["N", 0.8333, 0.1667, 0.5539], ["Ga", 0.0, 0.5, 0.5102], ["Ga", 0.1667, 0.8333, 0.5102], ["Ga", 0.0, 0.0, 0.5102], ["Ga", 0.1667, 0.3333, 0.5102], ["Ga", 0.3333, 0.6667, 0.5102], ["Ga", 0.3333, 0.1667, 0.5102], ["Ga", 0.5, 0.5, 0.5102], ["Ga", 0.6667, 0.8333, 0.5102], ["Ga", 0.5, 0.0, 0.5102], ["Ga", 0.6667, 0.3333, 0.5102], ["Ga", 0.8333, 0.6667, 0.5102], ["Ga", 0.8333, 0.1667, 0.5102], ["N", 0.1667, 0.6667, 0.4959], ["N", 0.3333, 1.0, 0.4959], ["N", 0.1667, 0.1667, 0.4959], ["N", 0.3333, 0.5, 0.4959], ["N", 0.5, 0.8333, 0.4959], ["N", 0.5, 0.3333, 0.4959], ["N", 0.6667, 0.6667, 0.4959], ["N", 0.8333, 1.0, 0.4959], ["N", 0.6667, 0.1667, 0.4959], ["N", 0.8333, 0.5, 0.4959], ["N", 0.0, 0.8333, 0.4959], ["N", 1.0, 0.3333, 0.4959], ["Ga", 0.1667, 0.6667, 0.4522], ["Ga", 0.3333, 1.0, 0.4522], ["Ga", 0.1667, 0.1667, 0.4522], ["Ga", 0.3333, 0.5, 0.4522], ["Ga", 0.5, 0.8333, 0.4522], ["Ga", 0.5, 0.3333, 0.4522], ["Ga", 0.6667, 0.6667, 0.4522], ["Ga", 0.8333, 1.0, 0.4522], ["Ga", 0.6667, 0.1667, 0.4522], ["Ga", 0.8333, 0.5, 0.4522], ["Ga", 0.0, 0.8333, 0.4522], ["Ga", 1.0, 0.3333, 0.4522], ["N", 0.0, 0.5, 0.438], ["N", 0.1667, 0.8333, 0.438], ["N", 0.0, 0.0, 0.438], ["N", 0.1667, 0.3333, 0.438], ["N", 0.3333, 0.6667, 0.438], ["N", 0.3333, 0.1667, 0.438], ["N", 0.5, 0.5, 0.438], ["N", 0.6667, 0.8333, 0.438], ["N", 0.5, 0.0, 0.438], ["N", 0.6667, 0.3333, 0.438], ["N", 0.8333, 0.6667, 0.438], ["N", 0.8333, 0.1667, 0.438], ["Ga", 0.0, 0.5, 0.3943], ["Ga", 0.1667, 0.8333, 0.3943], ["Ga", 0.0, 0.0, 0.3943], ["Ga", 0.1667, 0.3333, 0.3943], ["Ga", 0.3333, 0.6667, 0.3943], ["Ga", 0.3333, 0.1667, 0.3943], ["Ga", 0.5, 0.5, 0.3943], ["Ga", 0.6667, 0.8333, 0.3943], ["Ga", 0.5, 0.0, 0.3943], ["Ga", 0.6667, 0.3333, 0.3943], ["Ga", 0.8333, 0.6667, 0.3943], ["Ga", 0.8333, 0.1667, 0.3943], ["N", 0.1667, 0.6667, 0.38], ["N", 0.3333, 1.0, 0.38], ["N", 0.1667, 0.1667, 0.38], ["N", 0.3333, 0.5, 0.38], ["N", 0.5, 0.8333, 0.38], ["N", 0.5, 0.3333, 0.38], ["N", 0.6667, 0.6667, 0.38], ["N", 0.8333, 1.0, 0.38], ["N", 0.6667, 0.1667, 0.38], ["N", 0.8333, 0.5, 0.38], ["N", 0.0, 0.8333, 0.38], ["N", 1.0, 0.3333, 0.38], ["H", 0.3333, 1.0, 0.3572], ["H", 0.1667, 0.1667, 0.3572], ["H", 0.3333, 0.5, 0.3572], ["H", 0.5, 0.8333, 0.3572], ["H", 0.6667, 0.6667, 0.3572], ["H", 0.6667, 0.1667, 0.3572], ["H", 0.8333, 0.5, 0.3572], ["H", 0.0, 0.8333, 0.3572], ["H", 1.0, 0.3333, 0.3572], ["Ga", 0.0089, 0.4998, 0.9985], ["Ga", 0.1591, 0.8282, 0.9974], ["Ga", 0.0028, 0.0079, 0.9975], ["Ga", 0.1681, 0.3356, 0.002], ["Ga", 0.3353, 0.6734, 0.9999], ["Ga", 0.3317, 0.1674, 0.9994], ["Ga", 0.4974, 0.5041, 0.999], ["Ga", 0.6664, 0.8325, 0.0017], ["Ga", 0.5011, 0.0001, 0.0014], ["Ga", 0.67, 0.3415, 0.0058], ["Ga", 0.8206, 0.6585, 0.9963], ["Ga", 0.8323, 0.1706, 0.0017], ["N", 0.1682, 0.6692, 0.0142], ["N", 0.3298, 0.9979, 0.0126], ["N", 0.1665, 0.1667, 0.0152], ["N", 0.3332, 0.5053, 0.0148], ["N", 0.5021, 0.8361, 0.0159], ["N", 0.5002, 0.3371, 0.0135], ["N", 0.665, 0.6646, 0.0154], ["N", 0.8344, 0.0024, 0.0136], ["N", 0.6653, 0.1715, 0.015], ["N", 0.8421, 0.5038, 0.0134], ["N", 0.9922, 0.8329, 0.0109], ["N", 0.999, 0.3333, 0.0152], ["Ga", 0.1675, 0.6674, 0.0575], ["Ga", 0.3317, 0.9989, 0.0569], ["Ga", 0.1658, 0.166, 0.058], ["Ga", 0.3337, 0.5015, 0.0579], ["Ga", 0.4999, 0.8328, 0.0585], ["Ga", 0.4984, 0.3341, 0.0581], ["Ga", 0.6668, 0.666, 0.0579], ["Ga", 0.8341, 0.9997, 0.0576], ["Ga", 0.6664, 0.1662, 0.0589], ["Ga", 0.8369, 0.5029, 0.0578], ["Ga", 0.9984, 0.8334, 0.056], ["Ga", 0.0003, 0.3341, 0.0582], ["N", 0.0, 0.5, 0.0722], ["N", 0.1667, 0.8333, 0.0722], ["N", 0.0, 0.0, 0.0722], ["N", 0.1667, 0.3333, 0.0722], ["N", 0.3333, 0.6667, 0.0722], ["N", 0.3333, 0.1667, 0.0722], ["N", 0.5, 0.5, 0.0722], ["N", 0.6667, 0.8333, 0.0722], ["N", 0.5, 0.0, 0.0722], ["N", 0.6667, 0.3333, 0.0722], ["N", 0.8333, 0.6667, 0.0722], ["N", 0.8333, 0.1667, 0.0722], ["Ga", 0.0, 0.5, 0.1159], ["Ga", 0.1667, 0.8333, 0.1159], ["Ga", 0.0, 0.0, 0.1159], ["Ga", 0.1667, 0.3333, 0.1159], ["Ga", 0.3333, 0.6667, 0.1159], ["Ga", 0.3333, 0.1667, 0.1159], ["Ga", 0.5, 0.5, 0.1159], ["Ga", 0.6667, 0.8333, 0.1159], ["Ga", 0.5, 0.0, 0.1159], ["Ga", 0.6667, 0.3333, 0.1159], ["Ga", 0.8333, 0.6667, 0.1159], ["Ga", 0.8333, 0.1667, 0.1159], ["N", 0.1667, 0.6667, 0.1302], ["N", 0.3333, 1.0, 0.1302], ["N", 0.1667, 0.1667, 0.1302], ["N", 0.3333, 0.5, 0.1302], ["N", 0.5, 0.8333, 0.1302], ["N", 0.5, 0.3333, 0.1302], ["N", 0.6667, 0.6667, 0.1302], ["N", 0.8333, 1.0, 0.1302], ["N", 0.6667, 0.1667, 0.1302], ["N", 0.8333, 0.5, 0.1302], ["N", 0.0, 0.8333, 0.1302], ["N", 1.0, 0.3333, 0.1302], ["Ga", 0.1667, 0.6667, 0.1739], ["Ga", 0.3333, 1.0, 0.1739], ["Ga", 0.1667, 0.1667, 0.1739], ["Ga", 0.3333, 0.5, 0.1739], ["Ga", 0.5, 0.8333, 0.1739], ["Ga", 0.5, 0.3333, 0.1739], ["Ga", 0.6667, 0.6667, 0.1739], ["Ga", 0.8333, 1.0, 0.1739], ["Ga", 0.6667, 0.1667, 0.1739], ["Ga", 0.8333, 0.5, 0.1739], ["Ga", 0.0, 0.8333, 0.1739], ["Ga", 1.0, 0.3333, 0.1739], ["N", 0.0, 0.5, 0.1882], ["N", 0.1667, 0.8333, 0.1882], ["N", 0.0, 0.0, 0.1882], ["N", 0.1667, 0.3333, 0.1882], ["N", 0.3333, 0.6667, 0.1882], ["N", 0.3333, 0.1667, 0.1882], ["N", 0.5, 0.5, 0.1882], ["N", 0.6667, 0.8333, 0.1882], ["N", 0.5, 0.0, 0.1882], ["N", 0.6667, 0.3333, 0.1882], ["N", 0.8333, 0.6667, 0.1882], ["N", 0.8333, 0.1667, 0.1882], ["Ga", 0.0, 0.5, 0.2318], ["Ga", 0.1667, 0.8333, 0.2318], ["Ga", 0.0, 0.0, 0.2318], ["Ga", 0.1667, 0.3333, 0.2318], ["Ga", 0.3333, 0.6667, 0.2318], ["Ga", 0.3333, 0.1667, 0.2318], ["Ga", 0.5, 0.5, 0.2318], ["Ga", 0.6667, 0.8333, 0.2318], ["Ga", 0.5, 0.0, 0.2318], ["Ga", 0.6667, 0.3333, 0.2318], ["Ga", 0.8333, 0.6667, 0.2318], ["Ga", 0.8333, 0.1667, 0.2318], ["N", 0.1667, 0.6667, 0.2461], ["N", 0.3333, 1.0, 0.2461], ["N", 0.1667, 0.1667, 0.2461], ["N", 0.3333, 0.5, 0.2461], ["N", 0.5, 0.8333, 0.2461], ["N", 0.5, 0.3333, 0.2461], ["N", 0.6667, 0.6667, 0.2461], ["N", 0.8333, 1.0, 0.2461], ["N", 0.6667, 0.1667, 0.2461], ["N", 0.8333, 0.5, 0.2461], ["N", 0.0, 0.8333, 0.2461], ["N", 1.0, 0.3333, 0.2461], ["H", 0.3333, 1.0, 0.2689], ["H", 0.1667, 0.1667, 0.2689], ["H", 0.3333, 0.5, 0.2689], ["H", 0.5, 0.8333, 0.2689], ["H", 0.6667, 0.6667, 0.2689], ["H", 0.6667, 0.1667, 0.2689], ["H", 0.8333, 0.5, 0.2689], ["H", 0.0, 0.8333, 0.2689], ["H", 1.0, 0.3333, 0.2689], ["Be", 0.2959, 0.5716, 0.7935], ["Be", 0.2792, 0.2537, 0.6819], ["O", 0.4986, 0.3273, 0.858], ["Be", 0.2531, 0.8227, 0.8975], ["O", 0.1237, 0.1419, 0.7612], ["O", 0.8609, 0.7437, 0.8039], ["Be", 0.7642, 0.5818, 0.8118], ["Be", 0.5066, 0.9619, 0.7042], ["O", 0.1305, 0.7832, 0.9579], ["Be", 0.5963, 0.0986, 0.7583], ["Be", 0.2469, 0.0567, 0.8922], ["O", 0.9985, 0.0297, 0.8924], ["O", 0.9369, 0.8904, 0.7274], ["O", 0.2926, 0.6866, 0.6673], ["O", 0.4536, 0.416, 0.7581], ["O", 0.5579, 0.6009, 0.8587], ["O", 0.9739, 0.2481, 0.781], ["Be", 0.8038, 0.1251, 0.6912], ["O", 0.1283, 0.5186, 0.7861], ["Be", 0.1512, 0.8229, 0.786], ["O", 0.0228, 0.1498, 0.7082], ["Be", 0.7476, 0.2038, 0.8862], ["Be", 0.0533, 0.0259, 0.8623], ["O", 0.5485, 0.9931, 0.7877], ["Be", 0.0783, 0.435, 0.7549], ["Be", 0.913, 0.5819, 0.6791], ["Be", 0.1509, 0.2274, 0.7295], ["Be", 0.6697, 0.1017, 0.9441], ["Be", 0.5841, 0.4862, 0.8444], ["Be", 0.1327, 0.2856, 0.7748], ["Be", 0.2165, 0.333, 0.8945], ["Be", 0.2361, 0.5764, 0.8998], ["Be", 0.3907, 0.5434, 0.8598], ["Be", 0.8273, 0.6626, 0.9316], ["O", 0.0996, 0.7132, 0.8126], ["O", 0.7387, 0.8642, 0.8713], ["Be", 0.8362, 0.0041, 0.8897], ["Be", 0.0331, 0.5666, 0.8003], ["O", 0.8594, 0.967, 0.7756], ["O", 0.4004, 0.6999, 0.7676], ["Be", 0.7877, 0.9114, 0.8387], ["Be", 0.0161, 0.6081, 0.8945], ["O", 0.4895, 0.0225, 0.733], ["O", 0.3598, 0.1356, 0.7578], ["O", 0.5114, 0.4636, 0.6698], ["Be", 0.7377, 0.3492, 0.7897], ["O", 0.9966, 0.5774, 0.862], ["O", 0.7204, 0.2485, 0.7627], ["Be", 0.8558, 0.4579, 0.8476], ["O", 0.377, 0.623, 0.8271], ["O", 0.7431, 0.5039, 0.7803], ["O", 0.3189, 0.2223, 0.8108], ["O", 0.6469, 0.7964, 0.9617], ["Be", 0.8515, 0.6686, 0.7721], ["Be", 0.6044, 0.5236, 0.7723], ["O", 0.0039, 0.7205, 0.759], ["Be", 0.6265, 0.222, 0.6936], ["O", 0.188, 0.3092, 0.6656], ["Be", 0.7599, 0.8102, 0.7871], ["Be", 0.7772, 0.7629, 0.7302], ["Be", 0.5129, 0.1009, 0.8073], ["O", 0.0539, 0.5014, 0.9584], ["O", 0.9451, 0.635, 0.9203], ["O", 0.1498, 0.8319, 0.6644], ["O", 0.5316, 0.3811, 0.9204], ["O", 0.9056, 0.2034, 0.6646], ["O", 0.1797, 0.3807, 0.7437], ["O", 0.379, 0.712, 0.9586], ["O", 0.1613, 0.4232, 0.9095], ["Be", 0.9897, 0.8904, 0.8122], ["Be", 0.1187, 0.7006, 0.8454], ["O", 0.9876, 0.9473, 0.6682], ["O", 0.016, 0.5443, 0.6644], ["Be", 0.0427, 0.2358, 0.6799], ["Be", 0.4262, 0.8608, 0.9437], ["Be", 0.1222, 0.4202, 0.9429], ["Be", 0.4849, 0.0592, 0.9099], ["Be", 0.8877, 0.1813, 0.8465], ["Be", 0.2312, 0.9835, 0.6846], ["O", 0.5496, 0.7259, 0.6641], ["Be", 0.6169, 0.9394, 0.8168], ["O", 0.3033, 0.2836, 0.7155], ["Be", 0.9774, 0.0072, 0.7533], ["O", 0.8059, 0.9717, 0.9251], ["O", 0.2947, 0.1306, 0.6679], ["O", 0.3121, 0.1875, 0.9602], ["O", 0.1633, 0.9021, 0.9037], ["O", 0.7357, 0.505, 0.8409], ["Be", 0.5955, 0.5229, 0.9376], ["O", 0.7431, 0.572, 0.9601], ["O", 0.4009, 0.8997, 0.913], ["Be", 0.3837, 0.2483, 0.9288], ["O", 0.2803, 0.3696, 0.8597], ["Be", 0.989, 0.3557, 0.8059], ["O", 0.409, 0.1418, 0.9021], ["Be", 0.385, 0.9185, 0.8437], ["O", 0.7176, 0.6931, 0.7604], ["Be", 0.2392, 0.1155, 0.7785], ["O", 0.8963, 0.4295, 0.8109], ["O", 0.1416, 0.9615, 0.7985], ["O", 0.0197, 0.0773, 0.9565], ["O", 0.5446, 0.5187, 0.808], ["O", 0.8429, 0.1446, 0.8788], ["Be", 0.7476, 0.8139, 0.9353], ["Be", 0.4418, 0.697, 0.735], ["Be", 0.1856, 0.3579, 0.8314], ["O", 0.2429, 0.2347, 0.9138], ["Be", 0.9884, 0.8081, 0.6707], ["O", 0.9612, 0.451, 0.7386], ["Be", 0.5399, 0.6548, 0.8228], ["O", 0.7736, 0.9726, 0.6935], ["O", 0.4807, 0.5295, 0.9589], ["Be", 0.0789, 0.6368, 0.9412], ["Be", 0.9275, 0.9889, 0.6976], ["Be", 0.5137, 0.3003, 0.8918], ["Be", 0.2625, 0.062, 0.8242], ["Be", 0.5453, 0.5967, 0.6895], ["O", 0.2628, 0.7946, 0.8606], ["O", 0.203, 0.9377, 0.7173], ["Be", 0.3449, 0.4315, 0.732], ["O", 0.411, 0.5732, 0.7121], ["O", 0.6458, 0.1429, 0.9134], ["O", 0.7453, 0.3131, 0.8651], ["Be", 0.8156, 0.306, 0.7357], ["Be", 0.1862, 0.213, 0.9477], ["O", 0.2184, 0.0925, 0.8583], ["O", 0.5261, 0.0371, 0.673], ["Be", 0.0575, 0.8176, 0.9295], ["O", 0.6782, 0.3447, 0.6666], ["O", 0.5015, 0.8186, 0.71], ["O", 0.5312, 0.999, 0.9612], ["O", 0.6823, 0.7087, 0.7045], ["Be", 0.3312, 0.9914, 0.7434], ["O", 0.1679, 0.3362, 0.9617], ["O", 0.3823, 0.0306, 0.8267], ["Be", 0.5746, 0.3771, 0.6833], ["O", 0.7527, 0.2114, 0.708], ["O", 0.2825, 0.864, 0.7674], ["O", 0.1642, 0.6589, 0.9097], ["Be", 0.4974, 0.6746, 0.9549], ["O", 0.0308, 0.3075, 0.8355], ["Be", 0.334, 0.2563, 0.8471], ["O", 0.9539, 0.9641, 0.8359], ["Be", 0.427, 0.2659, 0.7358], ["Be", 0.8846, 0.0874, 0.9476], ["O", 0.6159, 0.2539, 0.812], ["O", 0.2542, 0.3958, 0.7985], ["O", 0.545, 0.2909, 0.7115], ["O", 0.9847, 0.674, 0.7072], ["Be", 0.1531, 0.6849, 0.6715], ["O", 0.3667, 0.6381, 0.8815], ["O", 0.66, 0.8086, 0.8131], ["Be", 0.9844, 0.5998, 0.7362], ["Be", 0.6342, 0.3174, 0.8433], ["Be", 0.6487, 0.8256, 0.6937], ["O", 0.8599, 0.6671, 0.6622], ["Be", 0.66, 0.7137, 0.882], ["Be", 0.0491, 0.8231, 0.7275], ["Be", 0.3897, 0.7379, 0.8537], ["O", 0.7878, 0.0644, 0.8227], ["O", 0.9194, 0.8291, 0.9384], ["O", 0.8152, 0.1641, 0.9605], ["Be", 0.3919, 0.3787, 0.7937], ["O", 0.5045, 0.8893, 0.8426], ["Be", 0.8705, 0.096, 0.7921], ["Be", 0.4163, 0.6987, 0.6855], ["O", 0.6836, 0.671, 0.915], ["Be", 0.9637, 0.9756, 0.9244], ["Be", 0.41, 0.8501, 0.773]]}, "definitions": "The barrier for holes is the channel's valence edge less the insulator's, and that for electrons is the insulator's conduction edge less the channel's. By our own rule, the glass's valence edge passes over one filled level for every 20 anions, which in oxides usually puts it 0.2 to 0.7 eV under the highest, and with nitrogen can put it further. Its conduction edge passes over up to as many empty levels that are spread over fewer than ten atoms.", "run_times": ["r²SCAN and HSE06 on the channel's crystal (4 atoms): 11 s on 16 vCPUs (Intel Xeon).", "melt, quench and vibrations of the glass with PET-MAD, 6 runs (152 atoms): 3,662 to 5,825 s each on 4 vCPUs (AMD EPYC).", "r²SCAN relaxation of the glass in the DFT code, 6 runs (152 atoms): 61 to 230 s each on 16 vCPUs (AMD EPYC, Intel Xeon).", "levels of the glass in the DFT code, once with HSE06 and twice with dielectric-dependent PBE0, 6 runs (152 atoms): 126 to 235 s each on 16 vCPUs (AMD EPYC, Intel Xeon).", "melt and quench of the insulator on the channel with PET-MAD, 10 runs (337 atoms): 764 to 3,295 s each on 16 vCPUs (AMD EPYC, Intel Xeon).", "r²SCAN relaxation of the stack in the DFT code, 10 runs (427 atoms): 246 to 513 s each on 16 vCPUs (AMD EPYC, Intel Xeon)."]}